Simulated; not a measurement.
{"material": "Ru(0001) on ZrO₂(101) (tetragonal zirconia structure)", "family": "metal films on oxides and halides", "design": {"metal": "Ru(0001)", "substrate": "t-ZrO2(101)"}, "interface": "Ru(0001) on ZrO₂(101) (tetragonal zirconia structure)", "metal_structure": "hcp", "model": "A clean film on a clean face, at 0 K. It is strained to a common cell with at least six of its atoms to a layer, and never to a smaller one or a multiple of that, even where the two lattices match, so it usually meets the face at many different sites. The work of adhesion is the work to part them, or twice the metal's surface energy if that is less. The contact angle follows from it by the Young–Dupré equation.", "method": "r²SCAN+rVV10 with PAW at 450 eV, in the DFT code. The learned potential PET-MAD searched for the face's reconstruction and the film's placing, and DFT relaxed the lowest that it found, with the ceramic's lower half held and the film's outer layers rigid. There is no dipole correction. Each material's crystal and surface energy, and an insulator's band edges, were calculated once beforehand, and aren't among this design's timed runs.", "check_against_measurements": {"summary": "The work of adhesion was compared with published wetting, mostly read at second hand (Harding 1970, Ogino 1973, Li 1992, Gladkikh 2015, and others). Nearly all is of liquid drops, whose works were divided by 0.78, the median ratio of the liquids' measured tensions to the calculated surface energies. On 46 pairs, changes were 0.73 J/m² off, against 0.84 for predicting none, but changes of substrate alone were no better than predicting none, and Fe, Co and Ni on silica came out about 1 J/m² too low. So the least change is supported only for a change of metal. A single contact angle, fitted to all pairs, does better, at 0.60. Pairs that reacted in the laboratory were left out, though some are allowed here, such as Ti on MgO. The angle was not scored, and the height and the barrier are unchecked. Three pairs that were found later, on Y₂O₃ and BaTiO₃, were missed by 0.4 to 0.6 J/m², and leave those figures nearly as they are. Only 16 of the listed crystals were compared, so the rest are unchecked, as are films of Sb, Bi and compounds.", "properties": {"work of adhesion": {"bar": "missed, with an error in a change of 0.73 J/m² where at most 0.45 was allowed, and 73% of signs right where 80% were needed", "least_change_taken_as_resolved": "0.8 J/m²"}}, "failed": {"a work of adhesion's change between two substrates": "an error in a change of 0.68 J/m², against a bar of 0.45 and 0.60 for predicting no change"}}, "work_of_adhesion_J_per_m2": 1.72, "work_to_part_J_per_m2": 1.72, "work_to_part_before_sides_relax_J_per_m2": 2.09, "work_to_part_by_PET_MAD_J_per_m2": 1.16, "contact_angle_degrees": 118, "metal_surface_energy_J_per_m2": 3.24, "ceramic_surface_energy_mean_of_both_faces_J_per_m2": 1.48, "first_layer_above_highest_ceramic_atom_angstrom": 1.6, "first_layer_to_nearest_ceramic_atom": {"Ru–O": {"least_angstrom": 2.11, "mean_angstrom": 2.33}, "Ru–Zr": {"least_angstrom": 2.86, "mean_angstrom": 3.09}}, "in_the_top_angstrom_of_a_cell_of_the_bare_face": "2 O and 2 Zr", "area_angstrom2": 45.4, "film_principal_strains": [0.0234, 0.0077], "angle_as_laid_between_film_shortest_in_plane_bond_and_face_shortest_repeat_degrees": 19.4, "k_mesh": [4, 4, 1], "electron_barrier_with_HSE06_edges_eV": 1.78, "ceramic_HSE06_gap_on_its_mesh_eV": 5.71, "barrier_range_over_the_middle_atoms_eV": 0.4, "barrier_definition": "The bulk's HSE06 conduction edge, lined up on the electrostatic potential at the slab's middle atoms, less the slab's r²SCAN+rVV10 Fermi level. The range is the span of those atoms' line-ups. That span is between single sites of a thin, relaxed slab, and isn't the mean's error. In 173 test designs the innermost atoms alone moved the mean by at most about 0.25 eV.", "bulk_HSE06_and_r2SCAN_edges_seconds_on_16_CPUs": 43, "structure_relaxed_by_PET_MAD": {"cell_angstrom": [[0.0, -7.187, 0.0], [6.321, -3.593, 0.0], [0.0, 0.0, 26.906]], "elements": ["O", "O", "O", "O", "Zr", "Zr", "Zr", "Zr", "O", "O", "O", "O", "O", "O", "O", "O", "Zr", "Zr", "Zr", "Zr", "O", "O", "O", "O", "O", "O", "O", "O", "Zr", "Zr", "Zr", "Zr", "O", "O", "O", "O", "Ru", "Ru", "Ru", "Ru", "Ru", "Ru", "Ru", "Ru", "Ru", "Ru", "Ru", "Ru", "Ru", "Ru", "Ru", "Ru", "Ru", "Ru", "Ru", "Ru", "Ru", "Ru", "Ru", "Ru", "Ru", "Ru", "Ru", "Ru"], "positions_angstrom": [[5.3, -5.202, 5.5], [5.3, -8.796, 5.5], [1.806, -7.143, 5.751], [1.806, -3.549, 5.751], [0.832, -5.314, 6.36], [0.832, -1.721, 6.36], [4.074, -7.261, 6.455], [4.074, -3.668, 6.455], [3.239, -5.397, 7.049], [3.239, -8.99, 7.049], [5.955, -7.078, 7.276], [5.955, -3.484, 7.276], [1.065, -5.293, 8.438], [1.065, -1.7, 8.438], [3.822, -7.187, 8.737], [3.822, -3.594, 8.737], [2.968, -5.39, 9.327], [2.968, -1.797, 9.327], [6.129, -7.187, 9.327], [6.129, -3.594, 9.327], [5.263, -5.403, 9.976], [5.263, -8.949, 9.962], [1.713, -7.117, 10.243], [1.68, -3.509, 10.183], [3.134, -5.169, 11.425], [3.15, -9.068, 11.444], [5.98, -7.173, 11.739], [5.767, -3.583, 11.665], [5.043, -5.408, 12.302], [5.057, -8.951, 12.324], [1.866, -7.17, 12.302], [1.871, -3.57, 12.242], [0.91, -5.451, 12.875], [1.01, -1.743, 12.89], [3.771, -7.059, 13.001], [3.734, -3.555, 13.452], [6.946, -9.633, 14.981], [7.742, -12.336, 15.019], [10.556, -12.848, 15.078], [8.765, -14.832, 15.145], [11.405, -15.397, 15.088], [9.704, -17.475, 15.048], [6.02, -14.36, 15.126], [11.776, -13.815, 17.125], [6.322, -12.784, 17.122], [9.005, -13.289, 17.149], [7.225, -15.388, 17.138], [9.934, -15.912, 17.154], [8.12, -10.75, 17.067], [10.83, -18.462, 17.129], [6.921, -9.728, 19.278], [7.824, -12.295, 19.278], [10.533, -12.809, 19.278], [8.727, -14.862, 19.278], [11.436, -15.375, 19.278], [9.63, -17.429, 19.278], [6.018, -14.349, 19.278], [11.737, -13.835, 21.406], [6.319, -12.809, 21.406], [9.028, -13.322, 21.406], [7.222, -15.375, 21.406], [9.931, -15.889, 21.406], [8.125, -10.755, 21.406], [10.834, -18.456, 21.406]]}, "structure_relaxed_by_DFT": {"cell_angstrom": [[0.0, -7.187, 0.0], [6.321, -3.593, 0.0], [0.0, 0.0, 26.906]], "elements": ["O", "O", "O", "O", "Zr", "Zr", "Zr", "Zr", "O", "O", "O", "O", "O", "O", "O", "O", "Zr", "Zr", "Zr", "Zr", "O", "O", "O", "O", "O", "O", "O", "O", "Zr", "Zr", "Zr", "Zr", "O", "O", "O", "O", "Ru", "Ru", "Ru", "Ru", "Ru", "Ru", "Ru", "Ru", "Ru", "Ru", "Ru", "Ru", "Ru", "Ru", "Ru", "Ru", "Ru", "Ru", "Ru", "Ru", "Ru", "Ru", "Ru", "Ru", "Ru", "Ru", "Ru", "Ru"], "positions_angstrom": [[5.3, -5.202, 5.5], [5.3, -8.796, 5.5], [1.806, -7.143, 5.751], [1.806, -3.549, 5.751], [0.832, -5.314, 6.36], [0.832, -1.721, 6.36], [4.074, -7.261, 6.455], [4.074, -3.668, 6.455], [3.239, -5.397, 7.049], [3.239, -8.99, 7.049], [5.955, -7.078, 7.276], [5.955, -3.484, 7.276], [1.065, -5.293, 8.438], [1.065, -1.7, 8.438], [3.822, -7.187, 8.737], [3.822, -3.594, 8.737], [2.968, -5.39, 9.327], [2.968, -1.797, 9.327], [6.129, -7.187, 9.327], [6.129, -3.594, 9.327], [5.252, -5.403, 9.921], [5.257, -8.952, 9.913], [1.716, -7.122, 10.226], [1.685, -3.513, 10.165], [3.139, -5.176, 11.421], [3.16, -9.065, 11.434], [5.973, -7.176, 11.71], [5.762, -3.587, 11.637], [5.053, -5.413, 12.309], [5.065, -8.955, 12.329], [1.878, -7.172, 12.285], [1.874, -3.572, 12.225], [0.91, -5.454, 12.841], [1.012, -1.747, 12.846], [3.774, -7.06, 12.989], [3.74, -3.545, 13.44], [6.933, -9.644, 14.954], [7.724, -12.338, 14.995], [10.526, -12.871, 15.056], [8.754, -14.836, 15.111], [11.374, -15.38, 15.053], [9.686, -17.484, 15.032], [5.994, -14.363, 15.082], [11.748, -13.82, 17.101], [6.292, -12.798, 17.08], [8.99, -13.302, 17.12], [7.203, -15.375, 17.091], [9.917, -15.904, 17.127], [8.099, -10.752, 17.044], [10.825, -18.464, 17.093], [6.9, -9.73, 19.194], [7.802, -12.297, 19.194], [10.512, -12.811, 19.194], [8.706, -14.864, 19.194], [11.415, -15.377, 19.194], [9.608, -17.431, 19.194], [5.996, -14.351, 19.194], [11.716, -13.837, 21.322], [6.298, -12.811, 21.322], [9.007, -13.324, 21.322], [7.201, -15.377, 21.322], [9.91, -15.891, 21.322], [8.104, -10.757, 21.322], [10.813, -18.458, 21.322]]}, "notes_on_the_results": {"warnings": ["The ceramic's highest atom, from which the height is taken, is one O that stands 0.30 Å higher than the top of the bare face. It needn't have risen alone."]}, "run_times": ["search of a film's placings with PET-MAD (64 atoms): 67 s on 16 vCPUs (AMD EPYC).", "r²SCAN+rVV10 relaxation of a slab, 5 runs (28 to 64 atoms): 34 to 98 s each on 16 vCPUs (AMD EPYC, Intel Xeon).", "r²SCAN+rVV10 levels of a slab (64 atoms): 29 s on 16 vCPUs (AMD EPYC)."]}